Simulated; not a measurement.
{"formula": "RhIn", "space_group": "Pm-3m", "property": "core-level shift in X-ray photoemission", "of": {"line": "Rh 3d", "reference": "rhodium, in space group 225"}, "method": {"name": "r²SCAN without spin–orbit coupling, with a core electron lifted to the Fermi level on one atom in a supercell of 32 atoms, and the valence electrons relaxed (ΔSCF). Our own script subtracts the reference crystal's result", "program": "VASP 6.6.1", "known_error": "In our tests on 43 lines of metals it missed the measured shifts by 0.3 eV on average, and Pd's and Pt's in intermetallics were about 0.6 too high."}, "notes": ["A positive shift is a higher binding energy than the reference's. The initial-state part is from the level's depth in the ground state, and the screening part is positive where the hole is screened less well than in the reference. Satellites, vibrations and surfaces are left out.", "The level's depth is from the crystal's own cell, and the screening part from two runs of the supercell with the same settings, with the hole and without. There the hole's atom is a species of its own, and the others may have softer PAW files.", "The reference was calculated at its measured structure."], "structure": {"cell": {"a": 3.204}, "sites": [["Rh", "1a", 0, 0, 0], ["In", "1b", 0.5, 0.5, 0.5]], "relaxed_in": "r²SCAN", "starting_structure": "a measured one from the Crystallography Open Database"}, "values": {"binding_energy_from_the_fermi_level_eV": 306.75, "binding_energy_shift_eV": -0.45, "initial_state_part_eV": -0.66, "screening_part_eV": 0.21, "counted_from": "the Fermi level", "reference_counted_from": "the Fermi level"}, "ground_state": {"method": "r²SCAN", "program": "our DFT code", "energy_above_hull_meV_per_atom": 0, "magnetic_order": "none"}, "run_times": {"this_property": ["VASP, r²SCAN ground state with its core levels, 2 runs: 17 s (2 atoms, 6,912 k-points) and 19 s (1 atom, 25×25×25 k-mesh) on 16 vCPUs (AMD EPYC).", "VASP, r²SCAN ΔSCF core-level binding energy from a ground state and a core-hole run, 2 runs (4×4×4 k-mesh): 3.6 min (32 atoms) and 7.0 min (27 atoms) on 16 vCPUs (AMD EPYC).", "Together these used 3.0 vCPU-hours.", "Its runs, timed or not, include those on its reference."]}}